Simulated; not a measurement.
{"formula": "Y3NiGa10", "space_group": "Pmmm", "property": "orbital make-up of the electronic states", "method": {"name": "r²SCAN, with Löwdin's projections of the states", "program": "our DFT code", "known_error": "In our tests on 61 crystals, our DFT code and VASP agreed within 0.05 eV on a centre and 1 point on a share nine times in ten, but another choice of orbitals often changes a share by 10 to 60% of itself, and typically moves a centre by 0.1 eV, or by 0.3 for an early metal's d and 0.7 for a metal's p."}, "notes": ["Our DFT code projects the states on free atoms' orbitals, made orthogonal by Löwdin's method, and our own script averages over energy, so counts and shares are approximate.", "A shell's centre is the mean energy of the middle 80% of its filled states, over all its element's atoms, and its marks are the means around their 10% and 90% points. Its count includes its share of the bonds, so a formally empty shell has one too.", "Energies are from the Fermi level, and states are counted down to −12 eV, or −17 for Y 4d, Ga 4s and Ga 4p. A shell may have gaps between its marks, so its centre is a mean and needn't be a level. Weight in a distant band can pull a mark far out, and the centre too.", "Densities of states are of both spins, and are converged to about 5%, except beside narrow peaks and in dips. Those at the Fermi level are averaged over about 0.1 eV, so beside a steep edge they take in its tail.", "The rest of the states lies in shells that aren't named, such as most elements' outer s, or in no orbital, as between the atoms. Most metals' empty p shells aren't projected on, so their neighbours' counts and shares take in part of that weight.", "The d shell of Y is wide enough to take in part of the neighbours' states, so its weight in the filled states and at the Fermi level can be too high."], "values": {"filled_shells": {"Y 4d": {"electrons_per_atom": 2.0, "centre_eV": -2.41, "lower_mark_eV": -7.4, "upper_mark_eV": -0.4}, "Ni 3d": {"electrons_per_atom": 8.9, "centre_eV": -2.49, "lower_mark_eV": -3.8, "upper_mark_eV": -1.5}, "Ga 4s": {"electrons_per_atom": 1.0, "centre_eV": -7.37, "lower_mark_eV": -10.4, "upper_mark_eV": -3.3}, "Ga 4p": {"electrons_per_atom": 2.3, "centre_eV": -3.66, "lower_mark_eV": -8.5, "upper_mark_eV": -1.0}}, "states_at_the_fermi_level_per_eV_per_atom": 0.22, "mean_states_per_eV_per_atom_in_ranges_from_the_fermi_level": {"−1.5 to 0 eV": 0.38, "−0.3 to 0 eV": 0.22, "0 to 0.3 eV": 0.26, "0 to 1.5 eV": 0.3}, "shares_at_the_fermi_level_percent": {"Y 4d": 45, "Ga 4p": 40, "Ga 4s": 6, "Ni 3d": 5, "the rest": 3}, "states_at_the_fermi_level_per_eV_per_atom_of_its_element": {"Y 4d": 0.47, "Ni 3d": 0.16, "Ga 4s": 0.02, "Ga 4p": 0.12}}, "structure": {"cell": {"a": 4.138, "b": 4.181, "c": 15.108}, "sites": [["Y", "1a", 0, 0, 0], ["Y", "2r", 0, 0.5, 0.2478], ["Ni", "1g", 0, 0.5, 0.5], ["Ga", "2q", 0, 0, 0.4144], ["Ga", "2s", 0.5, 0, 0.1563], ["Ga", "2s", 0.5, 0, 0.3136], ["Ga", "2t", 0.5, 0.5, 0.0796], ["Ga", "2t", 0.5, 0.5, 0.4135]], "relaxed_in": "r²SCAN", "starting_structure": "a calculated one, made by putting other elements into a structure from the Materials Project or the Crystallography Open Database and relaxing it with the learned potential PET-OMat"}, "ground_state": {"method": "r²SCAN", "program": "our DFT code", "energy_above_hull_meV_per_atom": 0, "magnetic_order": "none"}, "notes_on_the_results": {"notes": ["Within 1.5 eV of the Fermi level the density of states, per eV and atom and averaged over about 0.1 eV, is highest (0.62) at the upper end of that range. Within 1.5 eV of the Fermi level it is lowest (0.18) at +0.85 eV."]}, "run_times": {"this_property": ["Our DFT code, r²SCAN single point with density of states (14 atoms, 243 k-points, 1,280-point k-mesh for the density of states): 44 s on 16 vCPUs (AMD EPYC)."]}}